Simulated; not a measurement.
{"formula": "Ba3NiSb2O9", "space_group": "P6_3/mmc", "property": "relaxed structure and formation energy", "method": {"name": "r²SCAN+U (U = 2.4 eV on Ni)", "program": "dft", "known_error": "On oxides and halides with a U in our tests, it missed measured formation enthalpies by 0.03 eV per atom and volumes by 1% on average. Its competing phases and elements may have used any of our builds. Put on one zero, their energies agreed within 0.13 meV per atom in nine of ten, but about one magnetic run in fifty ended in another state."}, "notes": ["A learned potential took the relaxation's first steps, and DFT finished it. No distortion of lower symmetry was looked for, except any that an order of spins or orbitals brings, so the crystal may be unstable against one.", "The values with spin–orbit coupling rest on a further run, with no atom moved and the spins started along c. All the others leave it out.", "The hull is built from a list of measured and predicted phases of these elements, in the same method. Most of those were relaxed by a learned potential and then loosely by DFT, which in a few left the potential's cell as it was.", "The energies of the metals with a U, and of O₂, F₂ and Cl₂, each have a shift that is fitted to measured formation enthalpies.", "A label such as Ba1 counts that element's sites, in the structure's order.", "The formation energy is relative to bcc Ba, Ni's fitted energy, rhombohedral Sb and O₂'s fitted energy.", "Its gap is called direct or indirect in the zone of the magnetic cell, which is twice as large as the crystal's primitive cell and folds its bands.", "In our tests on oxides of divalent Mn or Ni, the gap in r²SCAN with a U was mostly too narrow, by up to 1.8 eV.", "r²SCAN+U can choose the wrong magnetic order, or give one to a crystal that really has none."], "caution": "Some of these results are doubtful; see the notes after them.", "values": {"formation_energy_eV_per_atom": -2.347, "energy_above_hull_meV_per_atom": 0, "band_gap_eV": 3.49, "gap_is_direct": true, "least_direct_gap_eV": 3.49, "density_g_per_cm3": 6.66, "volume_Å3_per_atom": 14.27, "magnetic_order": "antiferromagnetic", "kind_of_order_is_decided_in_this_method": true, "net_moment_μB_per_formula_unit": 0.0, "formation_energy_with_spin_orbit_eV_per_atom": -2.342, "band_gap_with_spin_orbit_eV": 3.49, "dimensions_of_bonding": 3, "is_polar": false, "nearest_neighbours_Å": {"Sb–O": 1.93, "Ni–O": 2.1, "Ba–O": 2.93}, "neighbours": {"Ba1": "12 O (6 at 2.93 and 6 at 2.95 Å) [BaO₁₂ anticuboctahedron]", "Ba2": "12 O (6 at 2.93, 3 at 2.99 and 3 at 3.00 Å) [BaO₁₂ cuboctahedron]", "Ni": "6 O at 2.10 Å [NiO₆ octahedron]", "Sb": "6 O (3 at 1.93 and 3 at 2.07 Å) [SbO₆ octahedron, angles 78 to 97°]", "O1": "2 Sb at 2.07 Å (87° apart) and 4 Ba (2 at 2.93 and 2 at 3.00 Å)", "O2": "1 Sb at 1.93 Å, 1 Ni at 2.10 Å (Sb–O–Ni 175°) and 4 Ba (2 at 2.93, 1 at 2.95 and 1 at 2.99 Å)"}, "shortest_distances_of_other_pairs_Å": {"Sb–Sb": 2.85, "Ba–Sb": 3.45, "Ba–Ni": 3.61}, "lowest_mixture_of_other_formulas": [{"formula": "Ba4Sb2O9", "space_group": "P6_3/m", "share_of_atoms": 0.667, "formation_energy_eV_per_atom": -2.574, "structure_is_by_analogy": true}, {"formula": "BaSb2O6", "space_group": "P-31m", "share_of_atoms": 0.2, "formation_energy_eV_per_atom": -2.174, "structure_is_from": "the Materials Project"}, {"formula": "NiO", "space_group": "Fm-3m", "share_of_atoms": 0.133, "formation_energy_eV_per_atom": -1.234, "structure_is_from": "the Materials Project"}], "energy_above_that_mixture_meV_per_atom": -32}, "measured": ["Measured on Ba3NiSb2O9 (hexagonal elpasolite, P63mc): density 6.64 g/cm³.", "Measured on Ba3NiSb2O9 (P63mc): volume 14.15 Å³/atom (diffraction)."], "structure": {"cell": {"a": 5.85, "c": 14.449}, "sites": [["Ba", "2b", 0, 0, 0.25], ["Ba", "4f", "1/3", "2/3", 0.0876], ["Ni", "2a", 0, 0, 0], ["Sb", "4f", "1/3", "2/3", 0.6513], ["O", "6h", 0.5183, 0.0366, 0.25], ["O", "12k", 0.1689, 0.3378, 0.5838]], "relaxed_in": "r²SCAN+U (U = 2.4 eV on Ni)", "before_relaxation": {"source": "a calculated one from the Materials Project", "space_group": "P6_3/mmc", "cell": {"a": 5.92, "c": 14.642}, "sites": [["Ba", "2b", 0, 0, 0.25], ["Ba", "4f", "1/3", "2/3", 0.0866], ["Ni", "2a", 0, 0, 0], ["Sb", "4f", "1/3", "2/3", 0.6517], ["O", "6h", 0.5181, 0.0362, 0.25], ["O", "12k", 0.1687, 0.3374, 0.5838]]}}, "notes_on_the_results": {"notes": ["Through its 12 O, Ba1 shares faces with 6 Ba, 2 Ni and 6 Sb, and corners with 12 Ba. Through its 12 O, Ba2 shares faces with 7 Ba, 3 Ni and 4 Sb, and corners with 9 Ba and 3 Sb. Through its 6 O, Ni shares faces with 8 Ba, and corners with 6 Sb. Through its 6 O, Sb shares faces with 7 Ba and 1 Sb, and corners with 3 Ba and 3 Ni.", "Another structure of this formula, in space group P6_3mc, lies 4 meV per atom above the crystal, which counts as a tie, and its volume is about 2% smaller.", "The relaxed crystal is itself among the listed phases, one from the Materials Project, and the Materials Project or the COD lists a sample in its space group.", "A non-collinear magnetic order, of which none was calculated, is likely to be lower.", "Occupations of the d shells' natural orbitals, out of 1 for each spin, with U = 2.4 eV on Ni: Ni, majority 1.00 × 3, 0.99 × 2 and minority 1.00 × 3, 0.12 × 2."]}, "run_times": {"relaxation_and_ground_state": ["The learned potential PET-OMat, first guess at the structure, which DFT may not use (30 atoms): 11 s on 4 vCPUs (AMD EPYC).", "r²SCAN+U single point, 4 runs (30 atoms, 32 k-points): from 13 s (light settings) to 27 s (spin-polarised) on 4 vCPUs (AMD EPYC), summing to 85 s.", "r²SCAN+U single point, 7 runs (spin-polarised): from 18 s (30 atoms, 147 k-points) to 61 s (60 atoms, 72 k-points) on 16 vCPUs, summing to 3.2 min.", "r²SCAN+U relaxation (30 atoms, 32 k-points, spin-polarised, 6 steps): 18 s on 16 vCPUs (AMD EPYC).", "r²SCAN+U single point with band energies, 3 runs (60 atoms, spin-polarised): from 44 s (8 k-points, bands at 11 k-points) to 1.8 min (72 k-points, bands at 39 k-points) on 16 vCPUs (AMD EPYC), summing to 3.8 min.", "r²SCAN+U+SOC single point with band energies (60 atoms, 8 k-points, bands at 11 k-points): 6.8 min on 32 vCPUs (AMD EPYC).", "Together these used 5.7 vCPU-hours."]}}